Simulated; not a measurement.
{"formula": "Sr2ScMoO6", "space_group": "C2/m", "property": "effective masses", "method": {"name": "r²SCAN+U without spin–orbit coupling or phonons, as the bare bands' conductivity masses, averaged over each edge's carriers at 300 K", "program": "The DFT code and BoltzTraP2 26.3.1"}, "notes": ["A carrier's mass is the harmonic mean over directions.", "The distance to the next band is the least at one k-point, among the states within 0.1 eV of the edge.", "The masses are averaged over magnetic domains.", "The moments are held in their order, which a real crystal may have lost at 300 K. Another order, even of nearly the same energy, can halve or double a heavy mass.", "Values are capped at 50 mₑ. A heavier mass is only rough, and the interpolation's noise can make it far too light.", "These masses can depend strongly on the U, and with the same U two codes differed by a quarter in one of our tests. Real carriers in such a crystal may hop as small polarons, which are left out.", "The remaining notes are on the crystal's structure and ground state.", "The gap in r²SCAN+U may be too narrow, but a U on Mo or W can also open a gap in a crystal that is really a metal.", "r²SCAN+U can choose the wrong magnetic order, or give one to a crystal that really has none.", "A U can give moments to a compound with one d electron that really has none, as it does the metal SrVO₃, and VO₂, whose ions really pair."], "caution": "Some of these results are doubtful; see the notes after them.", "values": {"electron_mass_mₑ": 0.99, "electron_masses_by_direction_mₑ": {"at 2° from the normal to the bc plane": 0.68, "at 2° from c": 1.3, "along b": 1.3}, "electron_density_of_states_mass_mₑ": 2.0, "effective_density_of_conduction_states_at_300_K_per_cm3": 6.9e+19, "distance_to_the_next_conduction_band_of_its_spin_eV": 0.11, "hole_mass_mₑ": 5.9, "hole_masses_by_direction_mₑ": {"along b": 3.3, "at 2° from c": 5.0, "at 2° from the normal to the bc plane": "over 50"}, "hole_density_of_states_mass_mₑ": 15, "effective_density_of_valence_states_at_300_K_per_cm3": 1.4e+21, "distance_to_the_next_valence_band_of_its_spin_eV": 1.55}, "structure": {"cell": {"a": 9.751, "b": 5.711, "c": 5.735, "beta": 126.01}, "sites": [["Sr", "4i", 0.2494, 0, 0.7417], ["Sc", "2a", 0, 0, 0], ["Mo", "2d", 0, 0.5, 0.5], ["O", "4i", 0.263, 0, 0.2002], ["O", "8j", 0.0342, 0.2542, 0.289]], "relaxed_in": "r²SCAN+U (U = 2.7 eV on Mo)", "starting_structure": "a calculated one from the Alexandria database"}, "ground_state": {"method": "r²SCAN+U", "program": "dft", "energy_above_hull_meV_per_atom": 0, "magnetic_order": "antiferromagnetic"}, "notes_on_the_results": {"notes": ["Holes: 3.32 mₑ along b, 5.05 at 2° from c and 75 at 2° from the normal to the bc plane, with a harmonic mean of 5.85. Their density-of-states mass, with all bands and valleys, is 14.7 mₑ. At the edge's own wavevector, the next band of its spin lies 1.90 eV lower. Among the states within 0.1 eV of the edge, that vertical distance falls to about 1.55 eV.", "The magnetic cell is twice as large as the crystal's primitive cell. That folds the bands, so the next band can be the same one, brought from another wavevector.", "The remaining notes are on the crystal's structure and ground state.", "In its magnetic order, a distortion strains the crystal by up to 0.3% and shifts atoms by up to 0.06 Å, which is averaged out in the structure that is given."], "on_the_method": {"known_error": "We have no test on magnets or on bands as narrow as its holes', whose masses depend strongly on the functional and the U, and whose real carriers often hop as small polarons."}}, "run_times": {"this_property": ["r²SCAN+U single point with band energies, 5 runs (20 atoms, 192 k-points, spin-polarised): from 49 s (bands at 110 k-points) to 89 s (bands at 304 k-points) on 16 vCPUs (AMD EPYC), summing to 5.5 min.", "BoltzTraP2, band interpolation and Boltzmann transport (20 atoms, 8 bands, 635 irreducible k-points): 10 s on 4 vCPUs (AMD EPYC).", "Together these used 89 vCPU-minutes."]}}